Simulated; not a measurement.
{"formula": "TaSe3", "space_group": "P2_1/m", "property": "phonon-limited electrical resistivity", "method": {"name": "An attempt at harmonic phonons and their coupling to the electrons by linear response in r²SCAN, without spin–orbit coupling, and then at the Boltzmann equation, whose result our own script scales to the converged plasma energy", "program": "dft", "known_error": "In our tests it gave 0.35 to 1.6 times the measured resistivities of 37 compounds, and typically 0.85 times. Those runs had passed the checks that this one failed."}, "notes": ["Spin–orbit coupling is left out, which may matter with Ta.", "The second relaxation and the linear response have no dispersion forces."], "caution": "Some of these results are doubtful; see the notes after them.", "structure": {"cell": {"a": 9.895, "b": 3.51, "c": 10.503, "beta": 106.57}, "sites": [["Ta", "2e", 0.048, 0.25, 0.3288], ["Ta", "2e", 0.3746, 0.25, 0.8072], ["Se", "2e", 0.119, 0.25, 0.601], ["Se", "2e", 0.4253, 0.25, 0.0852], ["Se", "2e", 0.5795, 0.25, 0.3632], ["Se", "2e", 0.7425, 0.25, 0.6132], ["Se", "2e", 0.798, 0.25, 0.1319], ["Se", "2e", 0.9218, 0.25, 0.8447]], "relaxed_in": "r²SCAN+rVV10", "starting_structure": "a calculated one from the Materials Project"}, "values": {"resistivity_300K_microohm_cm": null}, "ground_state": {"method": "r²SCAN+rVV10", "program": "dft", "energy_above_hull_meV_per_atom": 0, "magnetic_order": "none"}, "notes_on_the_results": {"notes": ["No value is given. It is a semimetal or a poor metal, with a plasma energy of 0.9 eV in r²SCAN, whose few carriers depend too much on the functional and the mesh.", "The run's numbers follow all the same. They may be far off.", "The DFT code relaxed the crystal again in r²SCAN, where its volume is 4.2% larger, its cell's proportions change by 3% and its atoms move by up to 0.11 Å. Linear response gave its harmonic phonons and their coupling to the electrons, on a mesh that stands for a supercell 12 Å wide. The electrons' smearing of 0.4 eV, with which the phonons were calculated, can hide a weak charge-density wave. For the sums over the Fermi surface, the phonons and their coupling were interpolated onto a much denser mesh.", "By the Boltzmann equation, phonons give a perfect crystal 414 μΩ cm at 300 K, as the inverse of its mean conductivity. Its principal values are 203 along b, 595 at 37° to a and 1570 at 19° to c.", "Carriers, in r²SCAN: a plasma energy of 0.91 eV, 0.13 states per eV per atom at the Fermi level, and a root mean square speed of 0.24 × 10⁶ m/s. The plasma energy is a root mean square over directions. Its principal values are 0.346 at 17° to c, 0.645 at 35° to a and 1.39 along b. The density of states is averaged over much less than 0.1 eV, and a mean over that range differs from it.", "Scattering: λ = 0.26, and λ_tr = 0.30 with each collision counted by how much it turns the current. Half of λ_tr comes from phonons under 17.5 meV. The lifetime, by Drude's formula, is 14.3 fs.", "In μΩ cm, the resistivity is 1207 λ_tr over the square of the plasma energy in eV, times 0.96 for how fully 300 K excites the phonons, and times 0.98 for the rest: the current favours the states that scatter least, and the bands change within kT of the Fermi level. With only the temperature and the phonons' excitation changed, as in Ziman's formula, it rises by 0.358% per K at 300 K, and falls to 67.4 μΩ cm at 77 K, where that formula errs high. Half of the resistivity at 77 K comes from phonons under 14.9 meV.", "The mean free path, weighted by the current, is 4.58 nm. A square wire 8 nm wide along b, the best of three directions at right angles, would have 244 μΩ cm, if its walls scatter every electron diffusely. That isn't converged, so it isn't among the values.", "By Drude's formula, the resistivity is scaled from the plasma energy on the Fermi surface's mesh to the converged one. The mean free path isn't scaled, and its change with the mesh isn't given. With an eighth of the points on the mesh for the Fermi surface, the resistivity comes out 12% lower, and changes by up to 27% along single directions, and the wire's differs by 41%. That is usually mostly the coarser mesh's own error, and no error bar. The density of states on the mesh for the Fermi surface is 10% below the converged one, so λ is probably about as much too low. The figure that is given for the states at the Fermi level is the converged one, and not the mesh's. The phonons' own mesh wasn't refined. At q = (0, 0, 0.5), q = (0, 0.5, 0.5), q = (0.5, 0, 0), q = (0.5, 0, −0.5), q = (0.5, 0.5, 0) and q = (0.5, 0.5, −0.5) in the reciprocal axes of the cell that is given, where a distortion would double the primitive cell, the phonons are merely interpolated, so an instability there could be missed. Plainly interpolated, some phonons would be imaginary, and only their correction on a finer mesh of k-points makes them real, so λ is rougher than usual.", "The remaining notes are on the crystal's structure and ground state.", "The ground state's bands, in r²SCAN+rVV10, touch or overlap only slightly, and that functional can close a real gap."]}, "run_times": {"this_property": ["r²SCAN single point (16 atoms, 36 k-points): 10 s on 4 vCPUs (AMD EPYC).", "r²SCAN relaxation, 2 runs (16 atoms): 59 s (108 k-points, 10 steps) and 3.8 min (240 k-points, 5 steps) on 4 vCPUs (AMD EPYC).", "r²SCAN DFPT electron–phonon coupling with its ground state, Boltzmann resistivity and Eliashberg equations (16 atoms, 108 k-points, 4-point q-mesh, 2,048-point fine k- and q-mesh): 1.7 h on 60 vCPUs (AMD EPYC).", "Together these used 103 vCPU-hours."]}}